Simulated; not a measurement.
{"formula": "CuAgGa", "space_group": "C2/m", "property": "relaxed structure and formation energy", "method": {"name": "r²SCAN", "program": "dft", "known_error": "On alloys and other crystals with few anions or none in our tests, it missed measured formation enthalpies by 0.05 eV per atom and volumes by 1.5% on average. Its competing phases and elements may have used any of our builds. Put on one zero, their energies agreed within 0.13 meV per atom in nine of ten, but about one magnetic run in fifty ended in another state."}, "notes": ["A learned potential took the relaxation's first steps, and DFT finished it. No distortion of lower symmetry was looked for, except any that an order of spins or orbitals brings, so the crystal may be unstable against one.", "The hull is built from a list of measured and predicted phases of these elements, in the same method. Most of those were relaxed by a learned potential and then loosely by DFT, which in a few left the potential's cell as it was.", "In our tests the cohesive energies of 22 transition metals missed by 0.4 eV per atom on average, and a compound carries its elements' errors in proportion.", "The states at the Fermi level are averaged over about 0.1 eV.", "The formation energy is relative to fcc Cu, fcc Ag and α-Ga.", "Our list of phases has no other structure of this formula, so none was compared."], "structure": {"cell": {"a": 8.681, "b": 2.963, "c": 7.086, "beta": 98.43}, "sites": [["Cu", "4i", 0.1359, 0, 0.4267], ["Ag", "4i", 0.3479, 0, 0.8928], ["Ga", "4i", 0.402, 0, 0.2917]], "relaxed_in": "r²SCAN", "before_relaxation": {"source": "a calculated one from the Alexandria database", "space_group": "C2/m", "cell": {"a": 8.789, "b": 3.042, "c": 7.138, "beta": 98.41}, "sites": [["Cu", "4i", 0.1364, 0, 0.4277], ["Ag", "4i", 0.3473, 0, 0.8921], ["Ga", "4i", 0.4023, 0, 0.2917]]}}, "values": {"formation_energy_eV_per_atom": -0.021, "energy_above_hull_meV_per_atom": 56, "cohesive_energy_eV_per_atom": 3.22, "band_gap_eV": 0.0, "states_at_fermi_level_per_eV_per_atom": 0.24, "unenhanced_sommerfeld_coefficient_mJ_per_K2_per_mol_of_atoms": 0.56, "density_g_per_cm3": 8.88, "volume_Å3_per_atom": 15.02, "magnetic_order": "none", "dimensions_of_bonding": 3, "is_polar": false, "nearest_neighbours_Å": {"Cu–Ga": 2.54, "Ag–Ga": 2.69}, "neighbours": {"Cu": "5 Ga (2 at 2.54, 2 at 2.58 and 1 at 2.63 Å), 5 Cu (2 at 2.57, 1 at 2.71 and 2 at 2.96 Å) and 2 Ag at 2.73 Å [cuboctahedron]", "Ag": "4 Ga (1 at 2.69, 2 at 2.79 and 1 at 2.80 Å), 2 Cu at 2.73 Å and 5 Ag (3 at 2.85 and 2 at 2.96 Å)", "Ga": "5 Cu (2 at 2.54, 2 at 2.58 and 1 at 2.63 Å), 4 Ag (1 at 2.69, 2 at 2.79 and 1 at 2.80 Å) and 2 Ga at 2.96 Å"}, "lowest_mixture_of_other_formulas": [{"formula": "CuGa", "space_group": "C2/m", "share_of_atoms": 0.667, "formation_energy_eV_per_atom": -0.116, "structure_is_from": "our own calculations"}, {"formula": "Ag", "share_of_atoms": 0.333}], "energy_above_that_mixture_meV_per_atom": 56}, "notes_on_the_results": {"notes": ["No lower state came from starting with parallel spins."]}, "run_times": {"relaxation_and_ground_state": ["The learned potential PET-MAD, first guess at the structure, which DFT may not use (6 atoms): 12 s on 4 vCPUs (AMD EPYC).", "r²SCAN single point, 5 runs (6 atoms): from 9 s (108 k-points, spin-polarised) to 24 s (1,080 k-points) on 4 vCPUs, summing to 79 s.", "r²SCAN relaxation, 2 runs (6 atoms): 17 s (1,080 k-points, 6 steps) and 18 s (432 k-points, 11 steps) on 16 vCPUs (AMD EPYC).", "r²SCAN single point with band energies (6 atoms, 588 k-points, bands at 672 k-points): 10 s on 16 vCPUs (AMD EPYC).", "Together these used 18 vCPU-minutes."]}}